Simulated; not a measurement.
{"material": "amorphous Al₀.₇Y₀.₃O₁.₅ on monolayer WSe₂", "family": "amorphous insulators on monolayer channels", "design": {"channel": "WSe2", "host": "Al", "guest": "Y", "share": 0.3, "nitrogen": 0}, "what": "one periodic stack of amorphous Al₀.₇Y₀.₃O₁.₅ and monolayer WSe₂, with two interfaces", "formula": "Al38W12Y16H8O85Se24", "method": "A stack is periodic, with one perfect trigonal prismatic sheet of 12 formula units between the two faces of a film of the insulator. The film was melted and quenched alone by the learned potential PET-MAD, with every mass set to 25 u, and four hydrogens on each face, which extra anions balance (two H₂O in an oxide). Restraints kept it within 21 Å, the anions apart, and each hydrogen on an anion near its face. That potential, with D3's dispersion, laid the sheet on the film and set the stack's height. Then r²SCAN+rVV10 relaxed its atoms for up to about eight steps at Γ, and r²SCAN at one other k-point lined up the sheet and the film's middle by the potentials at their atoms. The insulator's edges are medians over 6 cells of the glass alone, which PET-MAD quenched and r²SCAN relaxed. They are from PBE0 with 1/ε∞ of exact exchange, in one snapshot of PET-MAD's zero-point and 300 K vibrations. The sheet is cut from the 2H crystal, as r²SCAN+rVV10 relaxes that. Its edges are the free sheet's in HSE06, each moved as spin–orbit coupling moves r²SCAN's. The code is our DFT code, but for the crystal, the spin–orbit shifts and the glass's ε∞, which are VASP's.", "check_against_measurements": {"summary": "This method failed its check, against 20 barriers for holes by photoemission on MoS₂ and WS₂ of one or more layers. A change of insulator was 1.31 eV off (root mean square), where 0.5 was allowed and predicting no change gives 1.28. The values were 1.0 eV off, and the worst, one each of TiO₂ and ZnO, 2.5 eV. Three changes of channel on silica were 0.95 eV off, against 0.57. Six conduction edges by internal photoemission were from 0.4 eV too low to 1.4 eV too high. These figures are from before hydrogen was tethered to the anions in the melt. The channel's gap, which the barrier for electrons subtracts, is unchecked, as are the density, the permittivity and the bonds.", "properties": {}}, "caveats": ["The barriers rest on the dipoles of the film's faces, which the potential and the assumed amount of hydrogen set, and the standard errors leave that out. The potential feels no long-range field, and nothing keeps a film unpolarised. So a stack's barriers are for the film's middle, between faces whose own can differ by 2 eV. An insulator that is grown on a sheet may meet it quite differently, and its screening of the sheet's gap isn't included.", "A stack has a gap if r²SCAN gives it over 0.3 eV at its one k-point. The others are averaged in, and the mean is unsound if they are the majority.", "By our own rule, a cell is partly crystallised if its cations' strongest Bragg peak is over half a perfect crystal's. Glassy ones have 0.15 to 0.4 of it, and some lie between.", "The hybrid's gaps of these glasses can miss those of real films by about 2 eV either way. Silica's is 9.9 eV against a measured 8.9 (Afanas'ev and Stesmans, 2000).", "The quick quench leaves defects in some films, such as molecules of water, or silicon with under four anions."], "this_stack": {"electron_barrier_ev": 1.435, "hole_barrier_ev": 3.382, "r2scan_gap_at_one_k_point_ev": 2.266}, "mean_of_all_stacks": {"electron_barrier_ev": 1.811, "hole_barrier_ev": 3.004, "percent_with_a_gap": 100.0}, "partly_crystallised": false, "strongest_bragg_peak_of_the_cations": 0.184, "closest_pair_across_without_hydrogen": {"atoms": "Se–O", "angstrom": 2.99}, "hydrogens_on_no_anion": 0, "oxygens_with_two_or_more_hydrogens": 0, "quench_ps": 13.8, "structure_from_learned_potential": {"lattice_angstrom": [[11.424, 0.0, 0.0], [-5.712, 9.894, 0.0], [0.0, 0.0, 26.263]], "sites_fractional": [["W", 0.1798, 0.6658, 0.066], ["Se", 0.8482, 0.3324, 0.0028], ["Se", 0.8462, 0.3326, 0.1293], ["W", 0.3463, 0.9993, 0.066], ["Se", 0.0135, 0.6656, 0.0025], ["Se", 0.0132, 0.6661, 0.1292], ["W", 0.1813, 0.1659, 0.0672], ["Se", 0.8478, 0.8331, 0.0023], ["Se", 0.8465, 0.832, 0.1292], ["W", 0.3464, 0.4984, 0.0662], ["Se", 0.0168, 0.1671, 0.004], ["Se", 0.0129, 0.1651, 0.1299], ["W", 0.5123, 0.8313, 0.0655], ["Se", 0.1798, 0.4984, 0.0029], ["Se", 0.1805, 0.5002, 0.13], ["W", 0.5133, 0.3325, 0.0663], ["Se", 0.18, 0.0, 0.0028], ["Se", 0.1799, 0.9979, 0.13], ["W", 0.6807, 0.6654, 0.0655], ["Se", 0.3463, 0.3317, 0.0031], ["Se", 0.3477, 0.3335, 0.1302], ["W", 0.849, 0.9992, 0.0659], ["Se", 0.5128, 0.6646, 0.0024], ["Se", 0.5142, 0.6653, 0.1283], ["W", 0.6798, 0.1675, 0.0657], ["Se", 0.3462, 0.8323, 0.0024], ["Se", 0.3469, 0.8328, 0.1289], ["W", 0.8466, 0.4992, 0.0659], ["Se", 0.5129, 0.1663, 0.0025], ["Se", 0.5131, 0.1656, 0.1294], ["W", 0.0135, 0.8325, 0.066], ["Se", 0.6797, 0.498, 0.0024], ["Se", 0.6804, 0.4996, 0.1294], ["W", 0.0142, 0.3327, 0.0666], ["Se", 0.6808, 0.9995, 0.0032], ["Se", 0.6809, 0.0001, 0.1278], ["Al", 0.5274, 0.6065, 0.7674], ["O", 0.8541, 0.2328, 0.7162], ["O", 0.0716, 0.9094, 0.5603], ["O", 0.1876, 0.1534, 0.6024], ["O", 0.7413, 0.2859, 0.5872], ["O", 0.3203, 0.2495, 0.3948], ["Y", 0.3791, 0.2865, 0.7296], ["O", 0.4905, 0.7548, 0.3282], ["O", 0.5268, 0.8145, 0.2264], ["Al", 0.2241, 0.9021, 0.5501], ["O", 0.6183, 0.5804, 0.5828], ["O", 0.9813, 0.1058, 0.5216], ["O", 0.7447, 0.0615, 0.8171], ["O", 0.2532, 0.3561, 0.6817], ["Al", 0.4644, 0.7485, 0.3958], ["O", 0.8385, 0.829, 0.6223], ["O", 0.7228, 0.3402, 0.7407], ["Al", 0.0366, 0.2543, 0.391], ["O", 0.2698, 0.6697, 0.6659], ["Y", 0.5194, 0.6799, 0.5437], ["Al", 0.6351, 0.3184, 0.429], ["O", 0.6863, 0.7039, 0.4874], ["Al", 0.9439, 0.762, 0.4301], ["Al", 0.4726, 0.5914, 0.3167], ["Al", 0.6424, 0.2638, 0.5314], ["O", 0.6054, 0.9042, 0.4185], ["Al", 0.6225, 0.5878, 0.4351], ["Al", 0.7281, 0.4912, 0.7218], ["O", 0.423, 0.7923, 0.508], ["O", 0.4846, 0.296, 0.3045], ["O", 0.6324, 0.5963, 0.3124], ["O", 0.1747, 0.3653, 0.4297], ["Al", 0.0779, 0.0051, 0.793], ["Y", 0.2597, 0.2285, 0.3117], ["O", 0.0905, 0.7756, 0.3988], ["Al", 0.1285, 0.2475, 0.6402], ["Y", 0.4752, 0.9804, 0.4681], ["O", 0.1551, 0.3108, 0.2483], ["Y", 0.4431, 0.0849, 0.3216], ["O", 0.5353, 0.3276, 0.5555], ["O", 0.9018, 0.1422, 0.9067], ["O", 0.2964, 0.3075, 0.8769], ["O", 0.4138, 0.0988, 0.7564], ["O", 0.1226, 0.6105, 0.4889], ["O", 0.0733, 0.7618, 0.6659], ["Al", 0.11, 0.0753, 0.5414], ["O", 0.8845, 0.1556, 0.4278], ["O", 0.1766, 0.9664, 0.8327], ["Al", 0.9779, 0.9871, 0.3145], ["Al", 0.8146, 0.2532, 0.4581], ["O", 0.4752, 0.9397, 0.6957], ["O", 0.9098, 0.658, 0.4818], ["Y", 0.6381, 0.1051, 0.756], ["O", 0.7064, 0.2268, 0.4026], ["Al", 0.4514, 0.7792, 0.6762], ["O", 0.927, 0.9988, 0.8143], ["Al", 0.3095, 0.967, 0.8037], ["Al", 0.9151, 0.1409, 0.8412], ["O", 0.4114, 0.0242, 0.3968], ["Al", 0.1253, 0.6581, 0.6374], ["Al", 0.0468, 0.7522, 0.7334], ["O", 0.3528, 0.4542, 0.7831], ["O", 0.387, 0.5675, 0.2564], ["O", 0.248, 0.1885, 0.5029], ["Y", 0.2422, 0.5115, 0.722], ["O", 0.6836, 0.1362, 0.5037], ["Al", 0.8555, 0.0924, 0.6933], ["O", 0.5058, 0.213, 0.4731], ["O", 0.5992, 0.0329, 0.3008], ["O", 0.7734, 0.0452, 0.6343], ["O", 0.0526, 0.2984, 0.5949], ["O", 0.7284, 0.4782, 0.6511], ["Al", 0.7785, 0.7487, 0.335], ["O", 0.5833, 0.4981, 0.7392], ["Al", 0.2226, 0.3111, 0.8202], ["O", 0.3641, 0.0486, 0.574], ["O", 0.2921, 0.5455, 0.5461], ["O", 0.4521, 0.3004, 0.6486], ["Al", 0.58, 0.4308, 0.6128], ["O", 0.903, 0.5887, 0.7391], ["Al", 0.7194, 0.8812, 0.6138], ["Al", 0.4838, 0.866, 0.2814], ["Y", 0.2277, 0.0367, 0.4227], ["O", 0.4932, 0.6062, 0.4008], ["O", 0.0662, 0.0555, 0.2578], ["Y", 0.8343, 0.702, 0.5552], ["O", 0.9448, 0.8148, 0.3122], ["Al", 0.3449, 0.4113, 0.4106], ["O", 0.0526, 0.4637, 0.7625], ["O", 0.2002, 0.7455, 0.5776], ["O", 0.9077, 0.5527, 0.5656], ["O", 0.7831, 0.7054, 0.3987], ["Al", 0.9361, 0.518, 0.4982], ["Y", 0.1748, 0.4791, 0.2927], ["O", 0.3347, 0.8734, 0.2852], ["Y", 0.8127, 0.9401, 0.4708], ["O", 0.0663, 0.5834, 0.3108], ["Al", 0.8428, 0.4421, 0.6172], ["O", 0.9847, 0.3304, 0.3423], ["O", 0.7539, 0.3845, 0.4815], ["O", 0.9948, 0.9301, 0.4462], ["O", 0.3194, 0.4455, 0.3405], ["O", 0.0168, 0.8886, 0.7405], ["O", 0.0593, 0.291, 0.8217], ["Al", 0.2613, 0.6776, 0.5299], ["Al", 0.6313, 0.4371, 0.3291], ["O", 0.225, 0.8377, 0.7527], ["O", 0.6147, 0.4422, 0.3987], ["O", 0.7996, 0.9154, 0.3304], ["O", 0.7803, 0.4372, 0.3236], ["Y", 0.8413, 0.1622, 0.5674], ["O", 0.4553, 0.6723, 0.7241], ["O", 0.6468, 0.7426, 0.8017], ["O", 0.5447, 0.7768, 0.6232], ["Y", 0.1308, 0.8003, 0.3154], ["Al", 0.4239, 0.295, 0.5017], ["Al", 0.3402, 0.9663, 0.7087], ["O", 0.982, 0.4861, 0.6587], ["Al", 0.3416, 0.1466, 0.6183], ["O", 0.7344, 0.9588, 0.7291], ["Al", 0.1344, 0.6524, 0.4233], ["Al", 0.9039, 0.4078, 0.7254], ["O", 0.2965, 0.701, 0.4026], ["O", 0.0129, 0.1121, 0.6785], ["O", 0.9719, 0.5023, 0.4127], ["O", 0.1989, 0.1779, 0.7775], ["O", 0.0513, 0.134, 0.3537], ["Al", 0.7523, 0.9129, 0.7912], ["O", 0.4586, 0.9703, 0.8234], ["O", 0.9453, 0.3499, 0.5032], ["O", 0.4532, 0.4458, 0.471], ["O", 0.7223, 0.9062, 0.5462], ["Y", 0.1389, 0.3558, 0.5149], ["O", 0.2617, 0.9193, 0.4852], ["Y", 0.7354, 0.0597, 0.3594], ["O", 0.2697, 0.0424, 0.6718], ["O", 0.2209, 0.0233, 0.3316], ["Y", 0.0381, 0.9384, 0.6568], ["Al", 0.9287, 0.4558, 0.3483], ["H", 0.207, 0.339, 0.2171], ["H", 0.0597, 0.1285, 0.2417], ["H", 0.5775, 0.8779, 0.1999], ["H", 0.4363, 0.6445, 0.2331], ["H", 0.4744, 0.9218, 0.8497], ["H", 0.8184, 0.0688, 0.9191], ["H", 0.2604, 0.2214, 0.8934], ["H", 0.0455, 0.394, 0.7891]]}, "structure_after_r2scan": {"lattice_angstrom": [[11.424, 0.0, 0.0], [-5.712, 9.894, 0.0], [0.0, 0.0, 26.263]], "sites_fractional": [["W", 0.2043, 0.6462, 0.0658], ["Se", 0.872, 0.3136, 0.0024], ["Se", 0.8719, 0.3128, 0.1301], ["W", 0.3714, 0.9794, 0.0661], ["Se", 0.0373, 0.6459, 0.0026], ["Se", 0.0385, 0.6463, 0.13], ["W", 0.2053, 0.1464, 0.0668], ["Se", 0.872, 0.8127, 0.0023], ["Se", 0.8716, 0.8129, 0.1299], ["W", 0.3718, 0.479, 0.0663], ["Se", 0.0405, 0.1465, 0.0024], ["Se", 0.038, 0.146, 0.1298], ["W", 0.5366, 0.8113, 0.0661], ["Se", 0.2048, 0.4786, 0.0024], ["Se", 0.2044, 0.4796, 0.1294], ["W", 0.538, 0.3127, 0.0668], ["Se", 0.2047, 0.9799, 0.0028], ["Se", 0.2051, 0.979, 0.1302], ["W", 0.7051, 0.6464, 0.0662], ["Se", 0.3718, 0.3124, 0.003], ["Se", 0.3716, 0.3132, 0.1306], ["W", 0.8736, 0.9797, 0.0659], ["Se", 0.5378, 0.6453, 0.0024], ["Se", 0.5383, 0.6456, 0.1296], ["W", 0.7052, 0.1478, 0.0661], ["Se", 0.371, 0.8127, 0.0022], ["Se", 0.37, 0.8122, 0.1294], ["W", 0.8715, 0.4792, 0.0666], ["Se", 0.5381, 0.1469, 0.0027], ["Se", 0.538, 0.1455, 0.1301], ["W", 0.038, 0.8128, 0.0664], ["Se", 0.7045, 0.4788, 0.003], ["Se", 0.7052, 0.48, 0.1302], ["W", 0.0375, 0.3118, 0.066], ["Se", 0.7044, 0.979, 0.0033], ["Se", 0.7062, 0.9804, 0.1285], ["Al", 0.5228, 0.6137, 0.7676], ["O", 0.8488, 0.24, 0.7158], ["O", 0.0652, 0.9142, 0.5602], ["O", 0.1802, 0.158, 0.6027], ["O", 0.7357, 0.2913, 0.587], ["O", 0.3136, 0.2521, 0.3945], ["Y", 0.3746, 0.2929, 0.7295], ["O", 0.4819, 0.7572, 0.3285], ["O", 0.5301, 0.8166, 0.228], ["Al", 0.2174, 0.9066, 0.5499], ["O", 0.6125, 0.5861, 0.5828], ["O", 0.9742, 0.1094, 0.522], ["O", 0.7412, 0.0707, 0.8181], ["O", 0.2476, 0.3617, 0.6815], ["Al", 0.4568, 0.7516, 0.396], ["O", 0.8325, 0.834, 0.6225], ["O", 0.7167, 0.3468, 0.7406], ["Al", 0.0294, 0.2567, 0.3909], ["O", 0.2641, 0.6754, 0.6668], ["Y", 0.5129, 0.6852, 0.5438], ["Al", 0.6282, 0.322, 0.4287], ["O", 0.6783, 0.7076, 0.487], ["Al", 0.9359, 0.7654, 0.4291], ["Al", 0.4657, 0.5944, 0.3178], ["Al", 0.6363, 0.2687, 0.5313], ["O", 0.5979, 0.9073, 0.4186], ["Al", 0.6152, 0.5917, 0.4347], ["Al", 0.7224, 0.4978, 0.7214], ["O", 0.4161, 0.7971, 0.5077], ["O", 0.4783, 0.2996, 0.3046], ["O", 0.6256, 0.5998, 0.3123], ["O", 0.1669, 0.3674, 0.4298], ["Al", 0.0727, 0.0124, 0.7929], ["Y", 0.2541, 0.2324, 0.3109], ["O", 0.0826, 0.7789, 0.3978], ["Al", 0.1214, 0.2526, 0.6405], ["Y", 0.4684, 0.9852, 0.4676], ["O", 0.1487, 0.3141, 0.2497], ["Y", 0.4356, 0.0869, 0.3198], ["O", 0.5307, 0.3344, 0.5548], ["O", 0.8977, 0.1518, 0.908], ["O", 0.2884, 0.3062, 0.8767], ["O", 0.4091, 0.1058, 0.7566], ["O", 0.1148, 0.6165, 0.4886], ["O", 0.0696, 0.7692, 0.6662], ["Al", 0.1038, 0.08, 0.5413], ["O", 0.8772, 0.1588, 0.4278], ["O", 0.1721, 0.9754, 0.833], ["Al", 0.9706, 0.9915, 0.3143], ["Al", 0.8081, 0.257, 0.458], ["O", 0.469, 0.9456, 0.6959], ["O", 0.8998, 0.6603, 0.4807], ["Y", 0.6331, 0.1133, 0.7567], ["O", 0.7001, 0.2305, 0.4026], ["Al", 0.4456, 0.7853, 0.6766], ["O", 0.9227, 0.0067, 0.8151], ["Al", 0.3047, 0.9741, 0.8043], ["Al", 0.9118, 0.1494, 0.8424], ["O", 0.4063, 0.029, 0.3957], ["Al", 0.1208, 0.6647, 0.6378], ["Al", 0.0414, 0.7588, 0.7336], ["O", 0.3486, 0.4609, 0.7833], ["O", 0.3811, 0.5693, 0.2572], ["O", 0.2413, 0.195, 0.5032], ["Y", 0.2374, 0.5166, 0.7225], ["O", 0.6769, 0.1402, 0.5037], ["Al", 0.8489, 0.0986, 0.6935], ["O", 0.4991, 0.2168, 0.473], ["O", 0.5915, 0.0347, 0.3007], ["O", 0.7675, 0.05, 0.6343], ["O", 0.0451, 0.3029, 0.5951], ["O", 0.7223, 0.4832, 0.6507], ["Al", 0.7707, 0.7536, 0.3344], ["O", 0.5784, 0.5057, 0.7387], ["Al", 0.2177, 0.3166, 0.8201], ["O", 0.3559, 0.0537, 0.5742], ["O", 0.2852, 0.5498, 0.5453], ["O", 0.4462, 0.3058, 0.6482], ["Al", 0.574, 0.4362, 0.6125], ["O", 0.8973, 0.595, 0.7387], ["Al", 0.7128, 0.8855, 0.6142], ["Al", 0.4781, 0.8677, 0.2808], ["Y", 0.2204, 0.0391, 0.4211], ["O", 0.4859, 0.6092, 0.3999], ["O", 0.0606, 0.0589, 0.2579], ["Y", 0.827, 0.7074, 0.5544], ["O", 0.9376, 0.8195, 0.3124], ["Al", 0.3366, 0.4127, 0.4106], ["O", 0.0468, 0.4713, 0.7625], ["O", 0.1943, 0.7502, 0.5775], ["O", 0.9003, 0.5576, 0.5647], ["O", 0.7751, 0.7105, 0.3982], ["Al", 0.9285, 0.5222, 0.4973], ["Y", 0.1692, 0.4842, 0.2931], ["O", 0.3279, 0.8737, 0.2839], ["Y", 0.8062, 0.9443, 0.4705], ["O", 0.0594, 0.5869, 0.3113], ["Al", 0.8376, 0.4482, 0.6167], ["O", 0.979, 0.3342, 0.3426], ["O", 0.747, 0.3877, 0.4812], ["O", 0.9875, 0.9331, 0.4462], ["O", 0.312, 0.4475, 0.341], ["O", 0.0105, 0.8946, 0.7407], ["O", 0.0558, 0.2986, 0.8221], ["Al", 0.2542, 0.6818, 0.5293], ["Al", 0.6251, 0.4411, 0.3286], ["O", 0.2193, 0.8452, 0.7533], ["O", 0.609, 0.4467, 0.3984], ["O", 0.7927, 0.9209, 0.3303], ["O", 0.7739, 0.4403, 0.3235], ["Y", 0.8346, 0.1664, 0.5672], ["O", 0.4502, 0.6782, 0.7242], ["O", 0.6407, 0.7505, 0.8024], ["O", 0.5379, 0.7822, 0.6234], ["Y", 0.1236, 0.8036, 0.3133], ["Al", 0.4173, 0.2992, 0.5015], ["Al", 0.3348, 0.9729, 0.7091], ["O", 0.9766, 0.4932, 0.6582], ["Al", 0.3341, 0.1514, 0.6188], ["O", 0.7289, 0.966, 0.7299], ["Al", 0.1266, 0.6565, 0.4228], ["Al", 0.8982, 0.4148, 0.7252], ["O", 0.2888, 0.7042, 0.4028], ["O", 0.0062, 0.1173, 0.679], ["O", 0.9651, 0.5059, 0.4127], ["O", 0.1937, 0.1845, 0.7767], ["O", 0.0465, 0.1369, 0.3543], ["Al", 0.7476, 0.9215, 0.7922], ["O", 0.4531, 0.9765, 0.8238], ["O", 0.9392, 0.3545, 0.503], ["O", 0.4466, 0.4493, 0.4701], ["O", 0.716, 0.9084, 0.5464], ["Y", 0.1321, 0.3585, 0.5151], ["O", 0.2551, 0.9243, 0.4849], ["Y", 0.726, 0.0627, 0.3597], ["O", 0.2638, 0.0495, 0.6727], ["O", 0.2157, 0.0261, 0.3307], ["Y", 0.0313, 0.9438, 0.6567], ["Al", 0.9219, 0.4586, 0.3483], ["H", 0.2013, 0.3458, 0.2188], ["H", 0.0528, 0.1294, 0.2404], ["H", 0.5901, 0.8787, 0.2028], ["H", 0.4329, 0.6447, 0.2336], ["H", 0.4717, 0.9314, 0.8507], ["H", 0.8073, 0.0894, 0.9191], ["H", 0.2656, 0.2171, 0.8878], ["H", 0.0402, 0.4029, 0.7892]]}, "definitions": "The barrier for holes is the channel's valence edge less the insulator's, and that for electrons is the insulator's conduction edge less the channel's. By our own rule, the glass's valence edge passes over one filled level for every 20 anions, which in oxides usually puts it 0.2 to 0.7 eV under the highest, and with nitrogen can put it further. Its conduction edge passes over up to as many empty levels that are spread over fewer than ten atoms.", "run_times": ["r²SCAN and HSE06 on the channel in our DFT code, 2 runs (3 to 12 atoms): 24 to 45 s each on 16 vCPUs (AMD EPYC, Intel Xeon).", "melt, quench and vibrations of the glass with PET-MAD, 6 runs (115 atoms): 1,015 to 2,264 s each on 4 vCPUs (AMD EPYC, Intel Xeon).", "r²SCAN relaxation of the glass in our DFT code, 6 runs (115 atoms): 102 to 998 s each on 16 vCPUs (AMD EPYC, Intel Xeon).", "levels of the glass in our DFT code, once with HSE06 and twice with dielectric-dependent PBE0, 6 runs (115 atoms): 194 to 282 s each on 16 vCPUs (AMD EPYC, Intel Xeon).", "melt and quench of the film with PET-MAD, 16 runs (147 atoms): 1,697 to 2,931 s each on 4 vCPUs (AMD EPYC).", "relaxation of the sheet on the film with PET-MAD and D3, 16 runs (183 atoms): 533 to 839 s each on 4 vCPUs (AMD EPYC).", "r²SCAN+rVV10 relaxation of the stack in our DFT code, 16 runs (183 atoms): 62 to 148 s each on 16 vCPUs (AMD EPYC, Intel Xeon)."]}